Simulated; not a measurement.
{"series": "Guests put into the same voids of amorphous Ru₃₇Ta₃₇N₂₆, in which only the guest changes", "guest": "Ti", "host": "amorphous Ru₃₇Ta₃₇N₂₆", "what": "One extra Ti atom, put in turn into each cell's roomiest void and the roomiest that lies 4.5 Å or more from that, and the lowest way that was found out of the place in which it comes to rest. That can be the site of a host atom, which it has pushed away. These are single hops, often uphill or with neighbours moving too, and not a path across the film.", "method": "Plane-wave PAW DFT in our DFT code, in neutral cells at the host's own lattice, with a Gaussian smearing of 0.1 eV and no vibrational terms. r²SCAN relaxed the atoms to about 0.025 eV/Å, and ran climbing-image elastic bands to 0.06, at the one k-point (¼, ¼, ¼) and without the program's default test that a top has only one unstable direction. Its energies are single points with a search for lower electronic states, on a shifted 2×2×2 mesh, with a smooth cutoff centred on 510 eV, and are extrapolated to no smearing. PBEsol and RPBE have the same structures, scaled to the host's volume in that functional, with no relaxation or search of their own, so a very low barrier can come out negative. They start from r²SCAN's state, or for a foreign guest from V to Ni afresh, with a moment on it.", "search": "The learned potential PET-MAD-S 1.6 let the guest fall, up to six times, to any lower state that it found within 2 Å or behind a barrier under 0.3 eV. It then pulled it in up to 16 directions until it rested in a well 2 Å or more away, and relaxed up to six of those paths. r²SCAN ran up to four of the lowest. From r²SCAN's start, another learned potential then made bands to up to 32 points around the guest, and r²SCAN ran up to three of the lowest. Where r²SCAN met a lower start, both searches proposed again from there, for up to six rounds in all. r²SCAN's lowest band from the last start that moves the guest 1.8 Å or more is given, with any that ends in a well preferred. In 1 of the voids a like guest's result pointed to a much lower path or site, so its path, or its whole structure with this guest in its place, was tried too, with more rounds from any lower start. ", "definitions": "The solution energy is the cell's with the guest, less the host's and that of an atom of the guest's element. Where the host relaxed to a lower state once the guest was taken out, that state is the reference (host_settled_by_eV). The barrier is the path's top over its start, and the top over the element is the sum of those two. Any settling of the glass along the path counts in its top and end. Where the guest's resting place includes the chief moves of a still lower state, which the same cell reached once a guest was taken out in another run, that one is the reference (host_settled_in_another_run_by_eV). An element's reference is its crystal, relaxed in each functional: hexagonal close-packed Ti. A rate is (kT/h) exp(−barrier/kT), with that prefactor assumed, for a guest that is already at the start. It ignores the hop back, and so is no rate of diffusion. Neighbours lie within 0.45 Å of the sum of the two covalent radii. Charges and volumes are Bader's, and are null where the program warned of unstable basins at or beside the guest, and for Be, whose charges proved erratic. Moments are Hirshfeld's, and in a host that is otherwise no magnet a small one on the cell alone may be an artefact. atoms_near lists those within 3.6 Å of the guest, by their x, y and z from it in Å. band is at the one k-point, and gives each image's distance of the guest from its start in Å, and its energy in eV. Of the other bands, an unfinished one was usually stopped as too high, so its top is no saddle, and one to no well ends under 0.05 eV below its top. band's_warnings are the program's own codes. estimated_change_at_a_relaxed_volume_eV comes from the pressures and the bulk modulus, and isn't included in any value.", "lab_check": "This missed its check. It rests on three loose measurements of Cu's activation energy, with a mark of 25% on average. The last probably includes the energy of solution, and our mean top over the element is 58% under it. We found no value that we could use for amorphous Ta–N, Ta–Si–N, Ti–Si–N, W–N or a carbide. In 32 scored cases in metallic glasses the same barrier was on average 53% off, and too low in all. So these single hops' barriers and rates shouldn't be taken for those of long-range diffusion. No solution energy was checked.", "known_errors": "Sites differ, so in nitrides and carbides a case's mean solution energy has a standard error of about 0.24 eV (34% of its typical size), and its mean barrier one of 0.23 eV (18%). In other hosts those are 0.16 eV (26%) and 0.18 eV (16%). A missed path leaves a barrier too high, and a missed site leaves a solution energy too high and usually its barrier too low. A settling of the glass that no run exposed counts as binding, and leaves a solution energy too low. The later rounds of the search lowered the first round's top by over 0.1 eV in 161 of 791 voids. In 5% of hops the motion across the top is chiefly the host's, so the barrier of the guest's own step may differ. In 15 cases, a search twice as hard from another seed moved 90 solution energies by a mean of 0.24 eV (31% of their mean size): 22 down and 14 up by over 0.1 eV, and at worst by 2.0. It moved 88 barriers by a mean of 0.29 eV (22% of their mean size): 22 down and 24 up by over 0.1 eV, and at worst by 2.5. It moved those 15 cases' mean barriers by a mean of 0.16 eV (12% of their mean size). Going from the one k-point to the mesh moved 1309 barriers of voids and vacancies by a mean of 0.05 eV (5% of their mean size), and a 3×3×3 mesh then moved 16 voids' barriers by a mean of 0.02 eV (1% of their mean size). VASP's r²SCAN, on the same structures, differed from 23 barriers by a mean of 0.005 eV (0.5% of their mean size). The test of a top's order left 13 voids' barriers unchanged, 12 of them in metallic glasses. Three more, in trial cells of nitrides, gave no comparison, as the repeat found a lower start. No larger cell was tried.", "the_host": {"cells": "3 periodic cells with no surface, chosen from four or five for a low energy and no strong Bragg peak, though so small a cell can be partly ordered or demixed. Learned potentials quenched them from the melt (NEP89, under 1 GPa, at about 40 and 100 K/ps), with springs to keep hot anions from pairing. The learned PET-MAD-S 1.6 annealed each briefly and kept whichever of 540 or more local disturbances, swaps of unlike atoms among them, lowered it, and r²SCAN relaxed it to about zero stress. Such a glass can still settle further, and a deposited film can be more porous, less pure or crystalline.", "atoms_in_a_cell": {"N": 28, "Ru": 40, "Ta": 40}, "in_r²SCAN_without_spin": {"density_g_cm3": 13.24, "one_cell's_rough_bulk_modulus_GPa": 230, "states_at_the_Fermi_level_per_eV_and_atom": 0.48, "mean_Bader_charges_e": {"N": -1.59, "Ru": -0.57, "Ta": 1.68}}}, "over_the_voids": {"solution_energy_eV": {"count": 6, "mean": {"r²SCAN": -0.96, "PBEsol": -1.12, "RPBE": -0.8}, "r²SCAN's_range": [-1.86, 0.57], "r²SCAN's_standard_error": 0.39, "methods'_agreement_beyond_0.05_eV": {"on_each_member's_sign": {"agree": 5, "disagree": 1}, "on_each_pair's_order": {"agree": 12, "disagree": 1, "too_close_to_tell": 2}}}, "barrier_eV": {"count": 6, "mean": {"r²SCAN": 1.7, "PBEsol": 1.68, "RPBE": 1.54}, "r²SCAN's_range": [0.89, 2.28], "r²SCAN's_standard_error": 0.2, "methods'_agreement_beyond_0.05_eV": {"on_each_member's_sign": {"agree": 6, "disagree": 0}, "on_each_pair's_order": {"agree": 14, "disagree": 1}}}, "top_over_the_element_eV": {"count": 6, "mean": {"PBEsol": 0.55}, "r²SCAN's_range": [-0.88], "r²SCAN's_standard_error": 0.42, "methods'_agreement_beyond_0.05_eV": {"on_each_member's_sign": {"agree": 6, "disagree": 0}, "on_each_pair's_order": {"agree": 12, "disagree": 3}}}}, "voids": [{"cell": 1, "solution_energy_eV": {"r²SCAN": -1.86, "PBEsol": -1.64, "RPBE": -1.89}, "barrier_eV": {"r²SCAN": 2.28, "PBEsol": 2.2, "RPBE": 2.13}, "top_over_the_element_eV": {"r²SCAN": 0.42, "PBEsol": 0.56, "RPBE": 0.24}, "end_over_start_eV": {"r²SCAN": 1.81, "PBEsol": 1.76, "RPBE": 1.77}, "log10_of_the_hop's_rate_per_s": {"100 °C": {"r²SCAN": -17.9, "PBEsol": -16.8, "RPBE": -15.9, "spread": 2.0}, "400 °C": {"r²SCAN": -3.9, "PBEsol": -3.3, "RPBE": -2.8, "spread": 1.1}}, "host_settled_in_another_run_by_eV": {"r²SCAN": 0.14}, "in_r²SCAN": {"start's_distance_from_the_void_Å": 0.4, "at_the_start": {"neighbours": {"N": {"count": 3, "shortest_Å": 1.95, "mean_Å": 2.13}, "Ru": {"count": 5, "shortest_Å": 2.45, "mean_Å": 2.65}, "Ta": {"count": 5, "shortest_Å": 2.81, "mean_Å": 3.06}}, "charge_e": 1.55, "volume_Å³": 8.4, "moment_μB": 0.0, "atoms_near": "N -0.37 1.90 0.24; N 1.83 -0.66 0.32; Ru -2.36 -0.60 -0.29; N 0.52 0.17 -2.42; Ru -0.26 -1.73 -1.89; Ru -0.93 -1.62 1.78; Ru 1.30 2.04 -1.13; Ta -0.29 1.43 2.40; Ta 1.21 -2.66 0.25; Ru 1.58 -0.57 2.48; Ta 2.38 -0.60 -1.75; Ta -1.52 0.59 -2.81; Ta -2.74 1.83 -0.16; N -0.55 -3.45 -0.80"}, "host_atoms_displaced_over_1_Å_at_the_start": {"Ru": 1}, "rise_in_the_cell's_pressure_on_insertion_GPa": 4.3, "estimated_change_at_a_relaxed_volume_eV": {"solution_energy": -0.31, "barrier": -0.02}, "at_the_top": {"neighbours": {"N": {"count": 4, "shortest_Å": 1.9, "mean_Å": 2.19}, "Ru": {"count": 4, "shortest_Å": 2.41, "mean_Å": 2.8}, "Ta": {"count": 7, "shortest_Å": 2.68, "mean_Å": 3.23}}, "charge_e": 1.62, "volume_Å³": 8.7, "moment_μB": 0.0}, "moving_most_across_the_top": "the guest", "at_the_end": {"neighbours": {"N": {"count": 4, "shortest_Å": 1.89, "mean_Å": 2.04}, "Ru": {"count": 2, "shortest_Å": 2.3, "mean_Å": 2.46}, "Ta": {"count": 7, "shortest_Å": 2.72, "mean_Å": 3.06}}, "charge_e": 1.61, "volume_Å³": 8.2, "moment_μB": 0.0, "cell's_moment_μB": 0.6}, "jump_Å": 2.01, "neighbours_left_behind": 7, "other_atoms_that_moved_over_1_Å": [], "band": [[0.0, 0.0], [0.1, 0.32], [0.4, 1.02], [0.9, 2.04], [1.4, 2.28], [1.9, 2.03], [2.0, 1.79]], "other_bands'_tops_eV": ["2.28", "2.37", "2.27 (to no well)", "2.27 (to no well)"], "moved_with_spin": false, "rise_in_the_cell's_pressure_from_start_to_top_GPa": 0.1}}, {"cell": 1, "solution_energy_eV": {"r²SCAN": 0.57, "PBEsol": 0.53, "RPBE": 0.41}, "end_over_start_eV": {"PBEsol": 0.61, "RPBE": 0.35}, "log10_of_the_hop's_rate_per_s": {"100 °C": {"r²SCAN": -5.9, "PBEsol": -4.9, "RPBE": -4.1, "spread": 1.8}, "400 °C": {"r²SCAN": 2.7, "PBEsol": 3.3, "RPBE": 3.7, "spread": 1.0}}, "host_settled_in_another_run_by_eV": {"r²SCAN": 0.14}, "in_r²SCAN": {"start's_distance_from_the_void_Å": 1.0, "at_the_start": {"neighbours": {"N": {"count": 5, "shortest_Å": 1.95, "mean_Å": 2.07}, "Ru": {"count": 1, "shortest_Å": 3.49, "mean_Å": 3.49}, "Ta": {"count": 8, "shortest_Å": 2.51, "mean_Å": 2.91}}, "charge_e": 1.52, "volume_Å³": 8.4, "moment_μB": 0.0, "atoms_near": "N 1.21 1.41 0.59; N 1.07 -0.65 -1.57; N -0.01 -0.53 2.05; N -0.42 -2.08 0.08; N -1.75 1.02 0.69; Ta -2.05 -1.03 1.00; Ta 2.60 0.22 -0.29; Ta -0.45 2.52 0.93; Ta -0.68 -1.69 -2.08; Ta 1.22 -2.11 1.56; Ta -2.30 1.60 -1.25; Ta 1.61 0.79 2.61; Ru -3.06 -0.90 -1.42; N 3.06 -1.82 0.10; Ta 1.30 0.43 -3.30"}, "host_atoms_displaced_over_1_Å_at_the_start": {"N": 1, "Ru": 1}, "rise_in_the_cell's_pressure_on_insertion_GPa": 4.2, "estimated_change_at_a_relaxed_volume_eV": {"solution_energy": -0.3, "barrier": -0.14}, "at_the_top": {"neighbours": {"N": {"count": 3, "shortest_Å": 1.87, "mean_Å": 2.03}, "Ru": {"count": 4, "shortest_Å": 2.44, "mean_Å": 2.93}, "Ta": {"count": 7, "shortest_Å": 2.76, "mean_Å": 3.14}}, "charge_e": 1.55, "volume_Å³": 9.4, "moment_μB": 0.0}, "moving_most_across_the_top": "the guest", "at_the_end": {"neighbours": {"N": {"count": 2, "shortest_Å": 1.86, "mean_Å": 1.91}, "Ru": {"count": 5, "shortest_Å": 2.65, "mean_Å": 2.94}, "Ta": {"count": 6, "shortest_Å": 2.88, "mean_Å": 3.07}}, "charge_e": 1.54, "volume_Å³": 9.5, "moment_μB": 0.0, "cell's_moment_μB": 0.5}, "jump_Å": 2.48, "neighbours_left_behind": 8, "other_atoms_that_moved_over_1_Å": ["Ta 2.7", "Ru 2.4"], "band": [[0.0, 0.0], [0.1, 0.39], [0.4, 0.28], [0.3, 1.09], [0.9, 1.17], [1.0, 1.2], [1.5, 1.43], [1.9], [2.4, 0.93], [2.5, 0.87], [2.5, 0.63]], "other_bands'_tops_eV": ["1.72", "1.72", "1.96", "2.87 (unfinished)"], "moved_with_spin": false, "rise_in_the_cell's_pressure_from_start_to_top_GPa": 0.83}}, {"cell": 2, "solution_energy_eV": {"r²SCAN": -1.77, "PBEsol": -2.26, "RPBE": -1.48}, "barrier_eV": {"r²SCAN": 0.89, "PBEsol": 0.8, "RPBE": 0.78}, "top_over_the_element_eV": {"r²SCAN": -0.88, "PBEsol": -1.46, "RPBE": -0.71}, "end_over_start_eV": {"r²SCAN": -0.02, "PBEsol": -0.11, "RPBE": -0.15}, "log10_of_the_hop's_rate_per_s": {"100 °C": {"r²SCAN": 0.9, "PBEsol": 2.1, "RPBE": 2.4, "spread": 1.5}, "400 °C": {"r²SCAN": 6.5, "PBEsol": 7.2, "RPBE": 7.3, "spread": 0.8}}, "in_r²SCAN": {"start's_distance_from_the_void_Å": 0.9, "at_the_start": {"neighbours": {"N": {"count": 5, "shortest_Å": 2.06, "mean_Å": 2.1}, "Ta": {"count": 8, "shortest_Å": 2.9, "mean_Å": 3.09}}, "charge_e": 1.72, "volume_Å³": 9.9, "moment_μB": 0.0}, "host_atoms_displaced_over_1_Å_at_the_start": {}, "rise_in_the_cell's_pressure_on_insertion_GPa": -0.02, "estimated_change_at_a_relaxed_volume_eV": {"solution_energy": 0.0, "barrier": -0.01}, "at_the_top": {"neighbours": {"N": {"count": 6, "shortest_Å": 2.02, "mean_Å": 2.41}, "Ta": {"count": 9, "shortest_Å": 2.78, "mean_Å": 3.17}}, "charge_e": 1.51, "volume_Å³": 10.8, "moment_μB": 0.0}, "moving_most_across_the_top": "the guest", "at_the_end": {"neighbours": {"N": {"count": 4, "shortest_Å": 1.99, "mean_Å": 2.15}, "Ta": {"count": 8, "shortest_Å": 2.81, "mean_Å": 3.04}}, "charge_e": 1.48, "volume_Å³": 10.8, "moment_μB": 0.0}, "jump_Å": 1.87, "neighbours_left_behind": 7, "other_atoms_that_moved_over_1_Å": [], "band": [[0.0, 0.0], [0.1, 0.02], [0.3, 0.43], [0.7, 0.84], [1.2, 0.95], [1.6, 0.7], [1.8, 0.43], [1.9, 0.16], [1.9, 0.08]], "other_bands'_tops_eV": ["1.57 (unfinished)", "4.54 (unfinished)", "3.51 (unfinished)"], "moved_with_spin": false, "rise_in_the_cell's_pressure_from_start_to_top_GPa": -0.8}}, {"cell": 2, "solution_energy_eV": {"r²SCAN": -1.25, "PBEsol": -1.62, "RPBE": -0.99}, "barrier_eV": {"r²SCAN": 1.69, "PBEsol": 1.75, "RPBE": 1.54}, "top_over_the_element_eV": {"r²SCAN": 0.45, "PBEsol": 0.14, "RPBE": 0.56}, "end_over_start_eV": {"r²SCAN": 0.28, "PBEsol": 0.5, "RPBE": 0.26}, "log10_of_the_hop's_rate_per_s": {"100 °C": {"r²SCAN": -10.0, "PBEsol": -10.8, "RPBE": -8.0, "spread": 2.8}, "400 °C": {"r²SCAN": 0.5, "PBEsol": 0.0, "RPBE": 1.6, "spread": 1.6}}, "in_r²SCAN": {"start's_distance_from_the_void_Å": 0.7, "at_the_start": {"neighbours": {"N": {"count": 5, "shortest_Å": 2.01, "mean_Å": 2.05}, "Ta": {"count": 10, "shortest_Å": 2.66, "mean_Å": 3.16}}, "charge_e": 1.72, "volume_Å³": 8.2, "moment_μB": 0.0}, "host_atoms_displaced_over_1_Å_at_the_start": {}, "rise_in_the_cell's_pressure_on_insertion_GPa": 1.02, "estimated_change_at_a_relaxed_volume_eV": {"solution_energy": -0.02, "barrier": -0.05}, "at_the_top": {"neighbours": {"N": {"count": 5, "shortest_Å": 2.05, "mean_Å": 2.12}, "Ru": {"count": 2, "shortest_Å": 2.81, "mean_Å": 3.04}, "Ta": {"count": 7, "shortest_Å": 2.73, "mean_Å": 2.98}}, "charge_e": 1.66, "volume_Å³": 8.7, "moment_μB": 0.0}, "moving_most_across_the_top": "Ta, 2.8 Å from the guest", "at_the_end": {"neighbours": {"N": {"count": 4, "shortest_Å": 2.05, "mean_Å": 2.18}, "Ru": {"count": 2, "shortest_Å": 2.6, "mean_Å": 2.9}, "Ta": {"count": 8, "shortest_Å": 2.82, "mean_Å": 3.15}}, "charge_e": 1.59, "volume_Å³": 9.7, "moment_μB": 0.0}, "jump_Å": 2.99, "neighbours_left_behind": 8, "other_atoms_that_moved_over_1_Å": ["Ta 2.2", "N 1.3"], "band": [[0.0, 0.0], [0.9, 0.13], [1.4, 0.38], [1.4, 0.76], [1.6, 1.23], [2.3, 1.54], [2.6, 1.65], [2.8, 1.49], [2.9, 0.99], [3.0, 0.59], [3.0, 0.32]], "other_bands'_tops_eV": ["2.63 (unfinished)", "3.29 (unfinished)", "3.77 (unfinished)"], "moved_with_spin": false, "rise_in_the_cell's_pressure_from_start_to_top_GPa": 0.84}}, {"cell": 3, "solution_energy_eV": {"r²SCAN": -1.24, "PBEsol": -1.5, "RPBE": -0.92}, "barrier_eV": {"PBEsol": 1.89, "RPBE": 1.81}, "top_over_the_element_eV": {"r²SCAN": 0.73, "PBEsol": 0.39, "RPBE": 0.89}, "end_over_start_eV": {"r²SCAN": 1.72, "RPBE": 1.55}, "log10_of_the_hop's_rate_per_s": {"100 °C": {"r²SCAN": -13.7, "PBEsol": -12.6, "RPBE": -11.5, "spread": 2.2}, "400 °C": {"r²SCAN": -1.6, "PBEsol": -1.0, "RPBE": -0.4, "spread": 1.2}}, "in_r²SCAN": {"start's_distance_from_the_void_Å": 0.4, "at_the_start": {"neighbours": {"N": {"count": 5, "shortest_Å": 1.91, "mean_Å": 2.07}, "Ru": {"count": 2, "shortest_Å": 3.17, "mean_Å": 3.31}, "Ta": {"count": 8, "shortest_Å": 2.73, "mean_Å": 3.0}}, "charge_e": 1.72, "volume_Å³": 8.1, "moment_μB": 0.0}, "host_atoms_displaced_over_1_Å_at_the_start": {}, "rise_in_the_cell's_pressure_on_insertion_GPa": 1.3, "estimated_change_at_a_relaxed_volume_eV": {"solution_energy": -0.03, "barrier": -0.01}, "at_the_top": {"neighbours": {"N": {"count": 4, "shortest_Å": 1.97, "mean_Å": 2.09}, "Ru": {"count": 1, "shortest_Å": 2.59, "mean_Å": 2.59}, "Ta": {"count": 7, "shortest_Å": 2.62, "mean_Å": 2.99}}, "charge_e": 1.57, "volume_Å³": 8.5, "moment_μB": 0.0}, "moving_most_across_the_top": "the guest", "at_the_end": {"neighbours": {"N": {"count": 2, "shortest_Å": 1.96, "mean_Å": 1.98}, "Ru": {"count": 2, "shortest_Å": 2.28, "mean_Å": 2.37}, "Ta": {"count": 7, "shortest_Å": 2.74, "mean_Å": 2.89}}, "charge_e": 1.28, "volume_Å³": 9.2, "moment_μB": 0.0}, "jump_Å": 2.62, "neighbours_left_behind": 9, "other_atoms_that_moved_over_1_Å": ["Ru 1.1"], "band": [[0.0, 0.0], [0.1, 0.29], [0.6, 1.33], [1.2, 2.04], [1.6, 1.94], [1.9, 1.75], [2.1, 1.68], [2.2, 1.55], [2.3, 1.65], [2.6, 1.91], [2.6, 1.63]], "band's_warnings": ["neb_end_point"], "other_bands'_tops_eV": ["2.07", "2.52 (unfinished)", "2.57 (unfinished)", "3.15 (unfinished)"], "moved_with_spin": false, "rise_in_the_cell's_pressure_from_start_to_top_GPa": 0.16}}, {"cell": 3, "solution_energy_eV": {"r²SCAN": -0.25, "PBEsol": -0.25, "RPBE": 0.06}, "barrier_eV": {"PBEsol": 2.11, "RPBE": 1.73}, "top_over_the_element_eV": {"PBEsol": 1.85, "RPBE": 1.79}, "end_over_start_eV": {"PBEsol": 1.81, "RPBE": 1.49}, "log10_of_the_hop's_rate_per_s": {"100 °C": {"r²SCAN": -14.0, "PBEsol": -15.6, "RPBE": -10.4, "spread": 5.2}, "400 °C": {"r²SCAN": -1.7, "PBEsol": -2.6, "RPBE": 0.2, "spread": 2.8}}, "in_r²SCAN": {"start's_distance_from_the_void_Å": 2.0, "at_the_start": {"neighbours": {"N": {"count": 2, "shortest_Å": 1.97, "mean_Å": 2.03}, "Ru": {"count": 3, "shortest_Å": 2.34, "mean_Å": 2.4}, "Ta": {"count": 7, "shortest_Å": 3.0, "mean_Å": 3.21}}, "charge_e": 1.46, "volume_Å³": 9.1, "moment_μB": 0.0}, "host_atoms_displaced_over_1_Å_at_the_start": {"Ta": 1}, "rise_in_the_cell's_pressure_on_insertion_GPa": 2.17, "estimated_change_at_a_relaxed_volume_eV": {"solution_energy": -0.09, "barrier": -0.12}, "at_the_top": {"neighbours": {"N": {"count": 1, "shortest_Å": 2.31, "mean_Å": 2.31}, "Ru": {"count": 7, "shortest_Å": 2.39, "mean_Å": 2.83}, "Ta": {"count": 5, "shortest_Å": 2.51, "mean_Å": 3.06}}, "charge_e": 1.24, "volume_Å³": 9.7, "moment_μB": 0.0}, "moving_most_across_the_top": "the guest", "at_the_end": {"neighbours": {"N": {"count": 1, "shortest_Å": 2.25, "mean_Å": 2.25}, "Ru": {"count": 7, "shortest_Å": 2.42, "mean_Å": 2.79}, "Ta": {"count": 6, "shortest_Å": 2.48, "mean_Å": 3.15}}, "charge_e": 1.22, "volume_Å³": 9.5, "moment_μB": 0.0}, "jump_Å": 3.0, "neighbours_left_behind": 7, "other_atoms_that_moved_over_1_Å": ["Ta 1.7", "Ta 1.2", "N 1.0"], "band": [[0.0, 0.0], [0.5, 0.54], [0.9, 0.49], [1.4, 0.37], [0.9, 0.5], [0.9, 0.52], [1.3, 0.55], [1.5, 0.74], [1.9, 1.2], [2.9, 2.02], [3.0, 1.83]], "other_bands'_tops_eV": ["2.12", "2.14", "2.62 (unfinished)", "2.94 (unfinished)"], "proposed_paths_that_gave_no_band": 1, "moved_with_spin": false, "rise_in_the_cell's_pressure_from_start_to_top_GPa": 1.15}}], "run_times": ["a search for paths on the learned potential PET-MAD-S 1.6 (109 atoms): 3,177 s on 16 vCPUs (AMD EPYC).", "r²SCAN relaxations and elastic bands in our DFT code, for a guest in a void (109 atoms): 2,600 s on 16 vCPUs (AMD EPYC 9755).", "searches for saddles and their ends with a learned potential, and not DFT, 7 runs (109 atoms): 55 to 160 s each on one shared H100.", "r²SCAN relaxations and elastic bands in our DFT code, for a guest in a void, 15 runs (109 atoms): 58 to 170 s each on one H100.", "searches for lower electronic states, and single points in r²SCAN, PBEsol and RPBE, in our DFT code, 7 runs (108 to 109 atoms): 48 to 165 s each on one H100.", "a search for paths on the learned potential PET-MAD-S 1.6, 2 runs (109 atoms): 1,853 to 2,637 s each on 4 vCPUs (AMD EPYC).", "r²SCAN relaxation of an element's crystal in our DFT code (2 atoms): 12 s on 8 vCPUs (AMD EPYC).", "PBEsol relaxation of an element's crystal in our DFT code (2 atoms): 8 s on 8 vCPUs (AMD EPYC).", "RPBE relaxation of an element's crystal in our DFT code (2 atoms): 8 s on 8 vCPUs (AMD EPYC).", "searches for lower electronic states, and single points in r²SCAN, PBEsol and RPBE, in our DFT code, 2 runs (108 atoms): 45 to 55 s each on one H200."]}